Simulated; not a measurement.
{"formula": "B2AsP", "space_group": "P-4m2", "property": "electronic permittivity and Born charges", "method": {"name": "HSE06 perturbation theory, with the ions held, on the structure from r²SCAN", "program": "dft", "known_error": "In our tests of HSE06 on 19 crystals without moments, the electronic permittivity was typically 2% from the measured one, and at worst 35% too low."}, "notes": ["The indices and the reflectance, at normal incidence, hold well below the gap and above the vibrations, and the polarisability is by Clausius and Mossotti's relation. A single permittivity is a mean over directions, and the single index and the reflectance follow from the mean electronic permittivity. The principal indices are listed lowest first, and the birefringence is their spread.", "Tensors have x along a and y in the plane of a and b, and a Born tensor is that of the atom at its site's listed position, with a row for each direction of the field.", "The structure's stability wasn't tested in HSE06.", "The remaining notes are on the crystal's structure and ground state.", "The gap in r²SCAN is typically 20 to 30% too narrow, by our tests."], "caution": "Some of these results are doubtful; see the notes after them.", "structure": {"cell": {"a": 3.293, "c": 4.661}, "sites": [["B", "2g", 0, 0.5, 0.2624], ["As", "1a", 0, 0, 0], ["P", "1c", 0.5, 0.5, 0.5]], "relaxed_in": "r²SCAN", "starting_structure": "a calculated one from the Alexandria database"}, "values": {"electronic_permittivity": 8.67, "refractive_index": 2.94, "principal_refractive_indices": [2.942, 2.942, 2.95], "birefringence": 0.007, "reflectance_below_the_gap": 0.243, "electronic_polarisability_Å3_per_formula_unit": 8.68, "electronic_permittivity_tensor": [[8.66, 0, 0], [0, 8.66, 0], [0, 0, 8.7]], "born_charges_e": [{"site": "B", "mean": -0.45}, {"site": "As", "mean": 0.51, "tensor": [[0.55, 0, 0], [0, 0.55, 0], [0, 0, 0.43]]}, {"site": "P", "mean": 0.39, "tensor": [[0.36, 0, 0], [0, 0.36, 0], [0, 0, 0.46]]}]}, "ground_state": {"method": "r²SCAN", "program": "dft", "energy_above_hull_meV_per_atom": 29, "magnetic_order": "none"}, "notes_on_the_results": {"notes": ["Where the gap without exact exchange is narrow or closed, as it is here, HSE06's electronic permittivity can be far off."]}, "run_times": {"this_property": ["HSE06 single point (4 atoms, 150 k-points): 8 s on 16 vCPUs (AMD EPYC).", "HSE06 DFPT permittivity and Born charges with their ground state (4 atoms, 150 k-points, 600-point k-mesh for the field's response in a reduced basis, 1,960-point k-mesh for the sum of the electric susceptibility, 48-point k-mesh for the exact exchange in that response): 2.7 min on 16 vCPUs (AMD EPYC).", "Together these used 45 vCPU-minutes."]}}